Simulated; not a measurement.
{"formula": "BaCa7Mg5", "space_group": "Imm2", "property": "relaxed structure and formation energy", "method": {"name": "r²SCAN", "program": "dft", "known_error": "On alloys and other crystals with few anions or none in our tests, it missed measured formation enthalpies by 0.05 eV per atom and volumes by 1.5% on average. Its competing phases and elements may have used any of our builds. Put on one zero, their energies agreed within 0.13 meV per atom in nine of ten, but about one magnetic run in fifty ended in another state."}, "notes": ["A learned potential took the relaxation's first steps, and DFT finished it. No distortion of lower symmetry was looked for, except any that an order of spins or orbitals brings, so the crystal may be unstable against one.", "The hull is built from a list of measured and predicted phases of these elements, in the same method. Most of those were relaxed by a learned potential and then loosely by DFT, which in a few left the potential's cell as it was.", "The states at the Fermi level are averaged over about 0.1 eV.", "A label such as Ca1 counts that element's sites, in the structure's order.", "The formation energy is relative to bcc Ba, fcc Ca and hcp Mg.", "Our list of phases has no other structure of this formula, so none was compared."], "values": {"formation_energy_eV_per_atom": -0.032, "energy_above_hull_meV_per_atom": 44, "cohesive_energy_eV_per_atom": 1.97, "band_gap_eV": 0.0, "states_at_fermi_level_per_eV_per_atom": 0.92, "unenhanced_sommerfeld_coefficient_mJ_per_K2_per_mol_of_atoms": 2.17, "density_g_per_cm3": 1.91, "volume_Å3_per_atom": 36.04, "magnetic_order": "none", "dimensions_of_bonding": 3, "is_polar": true, "nearest_neighbours_Å": {"Mg–Mg": 3.31, "Ca–Mg": 3.4, "Ba–Ca": 4.01}, "neighbours": {"Ba": "10 Ca at 4.01 to 4.42 Å and 6 Mg (2 at 4.23 and 4 at 4.36 Å)", "Ca1": "6 Mg (4 at 3.50 and 2 at 3.66 Å), 7 Ca (1 at 3.70, 2 at 3.99 and 4 at 4.18 Å) and 1 Ba at 4.01 Å", "Ca2": "4 Mg at 3.61 Å, 9 Ca at 3.63 to 4.30 Å and 1 Ba at 4.21 Å", "Ca3": "4 Mg at 3.45 Å, 6 Ca (4 at 3.63 and 2 at 3.79 Å) and 2 Ba at 4.42 Å [distorted icosahedron]", "Ca4": "5 Mg (2 at 3.40, 1 at 3.51 and 2 at 3.55 Å), 5 Ca at 3.63 to 3.99 Å and 2 Ba at 4.09 Å", "Ca5": "5 Mg (2 at 3.49, 1 at 3.64 and 2 at 3.71 Å), 8 Ca at 3.59 to 4.30 Å and 1 Ba at 4.05 Å", "Mg1": "4 Mg at 3.31 Å, 6 Ca (2 at 3.51, 2 at 3.64 and 2 at 3.66 Å) and 2 Ba at 4.23 Å [distorted icosahedron]", "Mg2": "3 Mg (1 at 3.31 and 2 at 3.37 Å), 7 Ca at 3.40 to 3.71 Å and 1 Ba at 4.36 Å"}, "lowest_mixture_of_other_formulas": [{"formula": "CaMg2", "space_group": "P6_3/mmc", "share_of_atoms": 0.577, "formation_energy_eV_per_atom": -0.131, "structure_is_from": "the Materials Project"}, {"formula": "Ca", "share_of_atoms": 0.346}, {"formula": "Ba", "share_of_atoms": 0.077}], "energy_above_that_mixture_meV_per_atom": 44}, "structure": {"cell": {"a": 6.732, "b": 11.679, "c": 11.919}, "sites": [["Ba", "2a", 0, 0, 0], ["Ca", "2a", 0, 0, 0.3361], ["Ca", "2a", 0, 0, 0.6464], ["Ca", "2b", 0, 0.5, 0.2603], ["Ca", "4d", 0, 0.3008, 0.4945], ["Ca", "4d", 0, 0.3463, 0.9801], ["Mg", "2b", 0, 0.5, 0.7146], ["Mg", "8e", 0.25, 0.2433, 0.2387]], "relaxed_in": "r²SCAN", "before_relaxation": {"source": "a calculated one from the Alexandria database", "space_group": "Imm2", "cell": {"a": 6.719, "b": 11.653, "c": 11.859}, "sites": [["Ba", "2a", 0, 0, 0], ["Ca", "2a", 0, 0, 0.3368], ["Ca", "2a", 0, 0, 0.6448], ["Ca", "2b", 0, 0.5, 0.2599], ["Ca", "4d", 0, 0.2995, 0.4939], ["Ca", "4d", 0, 0.3466, 0.9801], ["Mg", "2b", 0, 0.5, 0.7157], ["Mg", "8e", 0.2492, 0.243, 0.2375]]}}, "notes_on_the_results": {"notes": ["The relaxed crystal is itself among the listed phases, one from Alexandria.", "No moments survive from a start with parallel spins."]}, "run_times": {"relaxation_and_ground_state": ["The learned potential PET-MAD, first guess at the structure, which DFT may not use (13 atoms): 12 s on 4 vCPUs (AMD EPYC).", "r²SCAN single point, 2 runs (13 atoms): 23 s (81 k-points, light settings) and 70 s (24 k-points, spin-polarised) on 4 vCPUs (AMD EPYC).", "r²SCAN single point (13 atoms, 81 k-points, spin-polarised, light settings): 18 s on 16 vCPUs (AMD EPYC).", "r²SCAN relaxation, 2 runs (13 atoms): 21 s (96 k-points, 5 steps) and 26 s (180 k-points, 4 steps) on 16 vCPUs (AMD EPYC).", "r²SCAN single point with band energies (13 atoms, 96 k-points, bands at 108 k-points): 26 s on 16 vCPUs (AMD EPYC).", "Together these used 31 vCPU-minutes."]}}